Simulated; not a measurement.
{"formula": "C8H6O6Pb", "space_group": "P-1", "property": "refractive index and optical absorption", "method": {"name": "r²SCAN+rVV10 by independent particles, moved to HSE06's gap, without excitons, local fields, phonons or spin–orbit coupling", "program": "dft", "known_error": "In our tests on 54 crystals with direct gaps over 1.2 eV, it missed the refractive index measured below the gap by 3% on average, while Abbe numbers were about a quarter too high, and absorption near the edge was often only half the measured."}, "notes": ["Local fields would lower the index and the absorption most for light polarised perpendicular to its layers. In our tests on four layered semiconductors, that index less the one within the layers was 0.2 to 0.6 too high, so a large birefringence may be half the real one, and a small one many times too small or of the wrong sign. If p, d or f levels of Pb form a band edge, spin–orbit coupling mixes them, which can brighten a weak or forbidden transition, though not one that parity forbids, and can shrink the spread between polarisations.", "The onsets share the error of HSE06's gap. In our tests on 150 semiconductors to which it gave 1 to 4 eV, HSE06 missed the measured gap by 0.3 eV on average, and was up to about 1 eV too narrow in ionic ones.", "Coordinates of k are in the reciprocal axes of the conventional cell.", "The remaining notes are on the crystal's structure and ground state.", "The gap in r²SCAN+rVV10 is typically 20 to 30% too narrow, by our tests."], "structure": {"cell": {"a": 6.567, "b": 7.854, "c": 8.141, "alpha": 79.14, "beta": 82.37, "gamma": 85.77}, "sites": [["Pb", "2i", 0.0583, 0.0881, 0.2128], ["H", "2i", 0.1621, 0.5801, 0.6995], ["H", "2i", 0.2514, 0.5712, 0.9398], ["H", "2i", 0.2617, 0.7234, 0.0425], ["H", "2i", 0.3545, 0.0674, 0.608], ["H", "2i", 0.3665, 0.4967, 0.1978], ["H", "2i", 0.4684, 0.7807, 0.8095], ["C", "2i", 0.2161, 0.7471, 0.3795], ["C", "2i", 0.2133, 0.2486, 0.8586], ["C", "2i", 0.219, 0.493, 0.6139], ["C", "2i", 0.2505, 0.3164, 0.6742], ["C", "2i", 0.2575, 0.5585, 0.4426], ["C", "2i", 0.3212, 0.2041, 0.563], ["C", "2i", 0.331, 0.4472, 0.3312], ["C", "2i", 0.3637, 0.2707, 0.3918], ["O", "2i", 0.1579, 0.8471, 0.4814], ["O", "2i", 0.1779, 0.0874, 0.9077], ["O", "2i", 0.2162, 0.348, 0.9622], ["O", "2i", 0.2365, 0.802, 0.2202], ["O", "2i", 0.2701, 0.6963, 0.928], ["O", "2i", 0.4337, 0.1587, 0.2851]], "relaxed_in": "r²SCAN+rVV10", "starting_structure": "a measured one from the Crystallography Open Database"}, "values": {"refractive_index_at_long_wavelengths": 1.89, "electronic_permittivity": 3.59, "refractive_index_at_589_nm": 1.95, "refractive_index_at_589_nm_by_polarisation": {"at 7° from a": 1.68, "at 38° from c": 2.07, "at 46° from b": 2.09}, "birefringence_at_long_wavelengths": 0.354, "birefringence_at_589_nm": 0.408, "abbe_number": 20, "onset_of_direct_absorption_at_1_per_μm_eV": 3.83, "onset_above_band_gap_eV": 0.07, "onset_of_direct_absorption_at_10_per_μm_eV": 4.18, "direct_absorption_at_589_nm_per_μm": 0, "efficiency_of_an_ideal_solar_cell_0.5_μm_thick_by_direct_absorption_percent": 0.2}, "ground_state": {"method": "r²SCAN+rVV10", "program": "dft", "energy_above_hull_meV_per_atom": 140, "magnetic_order": "none"}, "notes_on_the_results": {"notes": ["Every transition is moved up by 0.79 eV, which makes the least direct gap 3.79 eV, as in HSE06. The band gap in HSE06 is 3.77 eV, and without phonons nothing is absorbed between the two.", "The transition across r²SCAN+rVV10's least direct gap, at the zone-boundary point k = (0.5, 0, 0.5), is forbidden or nearly so: its Kane energy 2|p|²/m is under 0.01 eV. The first transition at that point whose mean Kane energy is 1 eV or more lies 1.48 eV higher.", "Some polarisation reaches 1 per μm at 3.80 eV, and at 4.33 eV all of them do, a spread of 0.52 eV. The first polarisation lies at 37° from a and the last at 19° from a, 27° apart.", "Up to 11 eV, the mean ε₂, smoothed, has 6 peaks, of which the lowest in energy and the most prominent are 2.6 at 4.3 eV, 3.6 at 5.3 eV, 4.1 at 5.8 eV and 3.7 at 7.1 eV.", "The remaining notes are on the crystal's structure and ground state.", "Its volume ends 6% smaller than in the measured structure from which it began. The calculation leaves out thermal and zero-point expansion."]}, "run_times": {"this_property": ["HSE06 single point with band energies (42 atoms, 30 k-points, bands at 7 k-points): 31 s on 32 vCPUs (AMD EPYC).", "r²SCAN+rVV10 single point with independent-particle optics, 2 runs (42 atoms, 48 k-points): 43 s (1 k-point for the optics, 59 empty bands) and 5.7 min (100 empty bands) on 16 vCPUs (AMD EPYC).", "Together these used 2.0 vCPU-hours."]}}